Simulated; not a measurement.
{"formula": "PdAuZn6", "space_group": "C2/m", "property": "relaxed structure and formation energy", "method": {"name": "r²SCAN", "program": "dft", "known_error": "On alloys and other crystals with few anions or none in our tests, it missed measured formation enthalpies by 0.05 eV per atom and volumes by 1.5% on average. Its competing phases and elements may have used any of our builds. Put on one zero, their energies agreed within 0.13 meV per atom in nine of ten, but about one magnetic run in fifty ended in another state."}, "notes": ["DFT took every step of the relaxation. No distortion of lower symmetry was looked for, except any that an order of spins or orbitals brings, so the crystal may be unstable against one.", "The values with spin–orbit coupling rest on a further run, with no atom moved. All the others leave it out.", "The hull is built from a list of measured and predicted phases of these elements, in the same method. Most of those were relaxed by a learned potential and then loosely by DFT, which in a few left the potential's cell as it was.", "In our tests the cohesive energies of 22 transition metals missed by 0.4 eV per atom on average, and a compound carries its elements' errors in proportion.", "The states at the Fermi level are averaged over about 0.1 eV.", "A label such as Zn1 counts that element's sites, in the structure's order.", "The formation energy is relative to fcc Pd (ferromagnetic in r²SCAN, unlike the real metal; the moments lower that metal by about 10 meV per Pd atom), fcc Au and hcp Zn.", "Our list of phases has no other structure of this formula, so none was compared."], "structure": {"cell": {"a": 11.939, "b": 4.468, "c": 4.785, "beta": 113.38}, "sites": [["Pd", "2a", 0, 0, 0], ["Au", "2d", 0, 0.5, 0.5], ["Zn", "4i", 0.1283, 0, 0.5836], ["Zn", "4i", 0.2453, 0, 0.1755], ["Zn", "4i", 0.3739, 0, 0.8402]], "relaxed_in": "r²SCAN", "before_relaxation": {"source": "a calculated one from the Alexandria database", "space_group": "C2/m", "cell": {"a": 12.015, "b": 4.633, "c": 4.785, "beta": 113.37}, "sites": [["Pd", "2a", 0, 0, 0], ["Au", "2d", 0, 0.5, 0.5], ["Zn", "4i", 0.1265, 0, 0.6007], ["Zn", "4i", 0.2446, 0, 0.2045], ["Zn", "4i", 0.3743, 0, 0.8549]]}}, "values": {"formation_energy_eV_per_atom": -0.217, "energy_above_hull_meV_per_atom": 61, "cohesive_energy_eV_per_atom": 2.26, "band_gap_eV": 0.0, "states_at_fermi_level_per_eV_per_atom": 0.23, "unenhanced_sommerfeld_coefficient_mJ_per_K2_per_mol_of_atoms": 0.53, "density_g_per_cm3": 9.86, "volume_Å3_per_atom": 14.64, "magnetic_order": "none", "formation_energy_with_spin_orbit_eV_per_atom": -0.22, "band_gap_with_spin_orbit_eV": 0.0, "states_at_fermi_level_with_spin_orbit_per_eV_per_atom": 0.23, "dimensions_of_bonding": 3, "is_polar": false, "nearest_neighbours_Å": {"Pd–Zn": 2.6, "Zn–Zn": 2.61, "Au–Zn": 2.62}, "neighbours": {"Pd": "10 Zn at 2.60 to 2.96 Å", "Au": "10 Zn at 2.62 to 2.91 Å", "Zn1": "2 Pd at 2.60 and 2.96 Å, 8 Zn at 2.61 to 3.01 Å and 2 Au at 2.65 Å [distorted anticuboctahedron]", "Zn2": "10 Zn at 2.61 to 2.93 Å, 1 Pd at 2.71 Å and 1 Au at 2.81 Å [anticuboctahedron]", "Zn3": "2 Au at 2.62 and 2.91 Å, 8 Zn at 2.62 to 3.01 Å and 2 Pd at 2.63 Å [distorted anticuboctahedron]"}, "shortest_distances_of_other_pairs_Å": {"Pd–Au": 3.27}, "lowest_mixture_of_other_formulas": [{"formula": "AuZn3", "space_group": "Pm-3n", "share_of_atoms": 0.5, "formation_energy_eV_per_atom": -0.18, "structure_is_from": "the Materials Project"}, {"formula": "PdZn3", "space_group": "I4/mmm", "share_of_atoms": 0.5, "formation_energy_eV_per_atom": -0.376, "structure_is_from": "the Materials Project"}], "energy_above_that_mixture_meV_per_atom": 61}, "notes_on_the_results": {"notes": ["No lower state came from starting with parallel spins."]}, "run_times": {"relaxation_and_ground_state": ["The learned potential PET-MAD, first guess at the structure, which DFT may not use (8 atoms): 14 s on 4 vCPUs (AMD EPYC).", "r²SCAN single point, 8 runs (8 atoms): from 9 s (256 k-points, light settings) to 24 s (256 k-points, spin-polarised, light settings) on 4 vCPUs (Intel Xeon), summing to 2.3 min.", "r²SCAN single point, 2 runs (8 atoms, 864 k-points): 5 to 6 s each on 16 vCPUs (AMD EPYC).", "r²SCAN relaxation, 5 runs (8 atoms): from 11 s (864 k-points, 5 steps) to 32 s (864 k-points, 7 steps) on 16 vCPUs, summing to 1.8 min.", "r²SCAN relaxation (8 atoms, 120 k-points, 8 steps): 17 s on 4 vCPUs (Intel Xeon).", "r²SCAN single point with band energies (8 atoms, 384 k-points, bands at 524 k-points): 22 s on 16 vCPUs (Intel Xeon).", "r²SCAN single point with density of states (8 atoms, 147 k-points, 1,176-point k-mesh for the density of states): 26 s on 16 vCPUs (Intel Xeon).", "r²SCAN+SOC single point with density of states (8 atoms, 147 k-points, 1,176-point k-mesh for the density of states): 18 s on 16 vCPUs (AMD EPYC).", "Together these used 61 vCPU-minutes."]}}